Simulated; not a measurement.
{"formula": "GaSb", "space_group": "F-43m", "property": "a dopant's or impurity's charge states, levels and formation energy", "of": {"defect": "interstitial Ag"}, "series": ["Guests between the atoms in GaSb (F-43m)", "Ag between the atoms in different crystals"], "results": {"r²SCAN+rVV10": {"method": {"name": "r²SCAN+rVV10 supercell at one k-point, searched from several starting structures in PBEsol, with more supplied afterwards, corrected for its size, and set against HSE06's band edges, with the energies of the states that are stable or nearly so from a larger supercell of 128 atoms at four k-points", "program": "VASP 6.6.1 for the supercells and the alignment of the band edges, and our DFT code for the host's permittivities, gap in HSE06 and competing phases, with our own scripts for the search, the relaxations and the size correction", "known_error": "As it's run here, against 10 measured levels of interstitials (all in Si or Ge), this method was 0.08 eV off on average, or 7% of the gap (18% at worst), where guessing mid-gap is 27% off. Any that it didn't find in the gap (2) count as at its edge. That passed our mark. As it's run here, against 33 measured levels of 4d and 5d metals on a site (21 in Si or Ge), this method was 0.18 eV off on average, or 14% of the gap (35% at worst), and mostly too high, where guessing mid-gap is 26% off. Any that it didn't find in the gap (5) count as at its edge. That passed our mark. The tests of the method as it's run here weren't blind: the calculation, and our rules for which values count, were refined after results on those cases had been seen, though nothing was fitted to them. Formation energies were checked only for 8 interstitial 3d metals in Si, and were 0.43 eV (16%) from measured ones on average, and mostly too low.", "formation_energies": "They are VASP's, all lowered by 0.03 eV, which is our DFT code's difference from it on single points at a charge of +1, each with its own elements. That is because VASP's PAW files here are lighter."}, "values": {"host_band_gap_in_HSE06_eV": 0.88, "stable_charges": [1, -1], "further_charges_may_be_stable": true, "transition_levels": [{"charges": "+1/-1", "above_valence_band_eV": 0.82, "below_conduction_band_eV": 0.06}], "formation_energy_with_fermi_level_at_valence_band_top_eV": {"+1": 1.04, "-1": 2.68}, "formation_energy_with_fermi_level_in_mid_gap_eV": 1.48, "growth_for_these_energies": {"favours_the_defect": "most", "chemical_potentials_from_elements_at_0_K_eV": {"Ag": 0.0}, "in_equilibrium_with": ["elemental Ag"]}}, "bader_charges": {"method": "Bader's partition of r²SCAN+rVV10's density in our DFT code, on VASP's structures and spins, in units of e. They are usually much smaller than formal charges.", "by_the_cell's_charge": {"+1": {"guest": 0.11, "nearest_neighbours": [{"element": "Ga", "count": 4, "mean_charge": 0.35, "in_the_perfect_crystal": 0.37}, {"element": "Sb", "count": 6, "mean_charge": -0.36, "in_the_perfect_crystal": -0.37}]}, "−1": {"guest": -0.22, "nearest_neighbours": [{"element": "Ga", "count": 1, "mean_charge": 0.21, "in_the_perfect_crystal": 0.37}, {"element": "Sb", "count": 4, "mean_charge": -0.33, "in_the_perfect_crystal": -0.37}]}}}, "second_code": {"method": "Our DFT code repeated the stable states in r²SCAN+rVV10 as single points on VASP's structures and spins, with its own PAW files and its own energies of the elements. It then searched each for a lower electronic state, with the spin free and the atoms held. The structures, the band edges, any change in a larger supercell and any hydrogen-like estimate are taken from the first calculation, so those aren't checked.", "levels_above_valence_band": {"(+1/−1)": {"VASP_eV": 0.82, "dft_eV": 0.85, "difference_as_percent_of_the_gap": 3.0}}, "formation_energy_from_the_elements_in_mid_gap": {"VASP_eV": 1.5, "dft_eV": 1.48, "difference_as_percent": -1.8}, "search_by_charge": {"+1": "It found no state more than 0.05 eV lower.", "−1": "It found no state more than 0.05 eV lower."}}}, "HSE06": {"method": {"name": "HSE06 supercell at one k-point, with the atoms relaxed from where r²SCAN+rVV10 left them after a search in PBEsol, and from the structures that were supplied afterwards, and corrected for its size, with r²SCAN+rVV10's changes of energy in a larger supercell of 128 atoms at four k-points", "program": "Our DFT code, after the semilocal runs in VASP 6.6.1, with our own scripts for the search, the relaxations and the size correction", "known_error": "As it's run here, against 9 measured levels of interstitials (all in Si or Ge), this method was 0.13 eV off on average, or 12% of the gap (28% at worst), where guessing mid-gap is 26% off. Any that it didn't find in the gap (2) count as at its edge. That missed our pass mark, since it lacked over a fifth of the levels. It gave no value for 1 more. As it's run here, against 33 measured levels of 4d and 5d metals on a site (21 in Si or Ge), this method was 0.12 eV off on average, or 10% of the gap (32% at worst), and mostly too high, where guessing mid-gap is 26% off. Any that it didn't find in the gap (6) count as at its edge. That passed our mark. The tests of the method as it's run here weren't blind: the calculation, and our rules for which values count, were refined after results on those cases had been seen, though nothing was fitted to them."}, "values": {"host_band_gap_eV": 0.88, "stable_charges": [1, -1], "further_charges_may_be_stable": true, "transition_levels": [{"charges": "+1/-1", "above_valence_band_eV": 0.87, "below_conduction_band_eV": 0.01}]}}, "DD-RSH-CAM": {"method": {"name": "DD-RSH-CAM supercell at one k-point, with the atoms relaxed from where r²SCAN+rVV10 left them after a search in PBEsol, and from the structures that were supplied afterwards, and corrected for its size, with r²SCAN+rVV10's changes of energy in a larger supercell of 128 atoms at four k-points", "program": "Our DFT code, after the semilocal runs in VASP 6.6.1, with our own scripts for the search, the relaxations and the size correction", "known_error": "As it's run here, against 9 measured levels of interstitials (all in Si or Ge), this method was 0.23 eV off on average, or 20% of the gap (54% at worst), and mostly too high, where guessing mid-gap is 26% off. Any that it didn't find in the gap (2) count as at its edge. That missed our pass mark, since it lacked over a fifth of the levels. It gave no value for 1 more. As it's run here, against 31 measured levels of 4d and 5d metals on a site (21 in Si or Ge), this method was 0.17 eV off on average, or 13% of the gap (32% at worst), and mostly too high, where guessing mid-gap is 25% off. Any that it didn't find in the gap (6) count as at its edge. That passed our mark. It gave no value for 2 more. The tests of the method as it's run here weren't blind: the calculation, and our rules for which values count, were refined after results on those cases had been seen, though nothing was fitted to them."}, "values": {"host_band_gap_eV": 1.01, "stable_charges": [1, -1], "further_charges_may_be_stable": true, "transition_levels": [{"charges": "+1/-1", "above_valence_band_eV": 0.92, "below_conduction_band_eV": 0.09}]}}}, "agreement": "The functionals r²SCAN+rVV10, HSE06 and DD-RSH-CAM agree that this defect can turn positive (a donor level) or negative (an acceptor level), and that it is stable at a charge of +1 and −1. A level counts here however deep it is, and needn't dope the crystal. Further charges may be stable in each. The one level that can be compared is (+1/−1): r²SCAN+rVV10, HSE06 and DD-RSH-CAM put it 93%, 99% and 91% of the way up their gaps, and differ by 8% of the gap. These results aren't independent: they share the structures that were supplied, the hybrids otherwise start from r²SCAN+rVV10's structures and spins, or from each other's, and try no other charge, and r²SCAN+rVV10 takes HSE06's band edges.", "formation_energy_from_the_elements_in_mid_gap": {"about": "The guest comes from its element at 0 K, and any atom that it replaces returns to its own, so no compound limits their chemical potentials. The Fermi level is in the middle of HSE06's gap, and each method has its own lowest charge there. The elements have r²SCAN's structures and magnetic orders in each method, but for weak moments and moves worth under 0.05 eV, and any change that r²SCAN found in a larger supercell is added in each. Unless it's noted otherwise, the r²SCAN and rev-vdW-DF2 values are VASP's, shifted by our DFT code's difference from it on single points in r²SCAN. The HSE06 value comes from the same code and supercells as its levels, with no dispersion forces. The rev-vdW-DF2 value comes from single points in VASP on r²SCAN's structures and spins, at each charge within 0.5 eV of the lowest in r²SCAN. HSE06's and rev-vdW-DF2's formation energies haven't been checked against measurements.", "r²SCAN+rVV10": {"program": "VASP, shifted towards our DFT code", "charge": 1, "energy_eV": 1.48}, "HSE06": {"program": "our DFT code", "charge": 1, "energy_eV": 1.43, "by_charge_with_fermi_level_at_valence_band_top_eV": {"+1": 0.99, "−1": 2.72}}, "rev-vdW-DF2": {"program": "VASP, shifted towards our DFT code", "charge": 1, "energy_eV": 1.46}, "agreement": {"on_the_sign": "they agree", "spread_eV": 0.05, "spread_as_percent_of_the_mean_size": 3}}, "explaining_quantities": {"about": "These are for the first supercell, and the charges that came out stable, except those whose energy is only an estimate. Each functional relaxes from the last one's structure, and stops once it's predicted to gain under 8 meV more (16 in r²SCAN, after its first step), so distances may be a few hundredths of an Å off its own minimum, or still the last one's. One k-point can split bonds that should be equal, by as much as 6% for a soft centre in a narrow gap, and so a splitting of that size doesn't show a real distortion. A guest's move off its site may be false too. Orbitals are Kohn–Sham ones at the supercell's one k-point, which misses the band edges, and count from that functional's own valence-band top with no correction for the cell's charge, so they aren't transition levels. The nearest atoms needn't all be bonded.", "host_band_edges_on_r²SCAN+rVV10's_structure_with_the_mean_potentials_aligned": {"r²SCAN+rVV10": {"valence_band_top_eV": 0.0, "conduction_band_bottom_eV": 0.5}, "HSE06": {"valence_band_top_eV": -0.2, "conduction_band_bottom_eV": 0.67}}, "host_static_permittivity_in_r²SCAN_principal_values": [16.3, 16.3, 16.3], "r²SCAN+rVV10": {"moments_and_shares": "within VASP's atomic spheres", "by_charge": {"+1": {"no_atom_moved_in_this_functional": true, "nearest_atoms_Å": {"Ga": [2.71, 2.74, 2.74, 2.75], "Sb": [3.03, 3.04, 3.04, 3.11, 3.14, 3.15]}, "largest_move_of_a_host_atom_Å": 0.12, "the_cell's_moment_μB": 0, "highest_filled_orbital": {"eV": -0.16, "percent_on_the_guest": 1}, "lowest_empty_orbital": {"eV": 0.96, "percent_on_the_guest": 20}}, "-1": {"no_atom_moved_in_this_functional": true, "nearest_atoms_Å": {"Ga": [2.56], "Sb": [2.59, 2.73, 2.74, 2.74]}, "largest_move_of_a_host_atom_Å": 2.4, "the_cell's_moment_μB": 0, "highest_filled_orbital": {"eV": 0.03, "percent_on_the_guest": 8}, "lowest_empty_orbital": {"eV": 1.2, "percent_on_the_guest": 1}}}}, "HSE06": {"moments_and_shares": "Hirshfeld's and Voronoi's, in our DFT code", "by_charge": {"+1": {"nearest_atoms_Å": {"Ga": [2.72, 2.74, 2.75, 2.76], "Sb": [3.05, 3.06, 3.06, 3.12, 3.14, 3.14]}, "largest_move_of_a_host_atom_Å": 0.12, "the_cell's_moment_μB": 0, "highest_filled_orbital": {"eV": -0.23, "percent_on_the_guest": 1}, "lowest_empty_orbital": {"eV": 1.37, "percent_on_the_guest": 15}}, "-1": {"no_atom_moved_in_this_functional": true, "nearest_atoms_Å": {"Ga": [2.56], "Sb": [2.59, 2.73, 2.74, 2.74]}, "largest_move_of_a_host_atom_Å": 2.4, "the_cell's_moment_μB": 0, "highest_filled_orbital": {"eV": 0.02, "percent_on_the_guest": 7}, "lowest_empty_orbital": {"eV": 1.6, "percent_on_the_guest": 1}}}}, "DD-RSH-CAM": {"moments_and_shares": "Hirshfeld's and Voronoi's, in our DFT code", "by_charge": {"+1": {"nearest_atoms_Å": {"Ga": [2.72, 2.75, 2.76, 2.76], "Sb": [3.05, 3.06, 3.06, 3.11, 3.13, 3.14]}, "largest_move_of_a_host_atom_Å": 0.13, "the_cell's_moment_μB": 0, "highest_filled_orbital": {"eV": -0.2, "percent_on_the_guest": 1}, "lowest_empty_orbital": {"eV": 1.35, "percent_on_the_guest": 15}}, "-1": {"nearest_atoms_Å": {"Ga": [2.58], "Sb": [2.58, 2.74, 2.75, 2.75]}, "largest_move_of_a_host_atom_Å": 2.39, "the_cell's_moment_μB": 0, "highest_filled_orbital": {"eV": 0.08, "percent_on_the_guest": 6}, "lowest_empty_orbital": {"eV": 1.62, "percent_on_the_guest": 1}}}}}, "structure": {"host": {"relaxed_in": "r²SCAN+rVV10", "relaxed_by": "our DFT code", "cell": {"a": 6.105}, "sites": [["Ga", "4a", 0, 0, 0], ["Sb", "4c", 0.25, 0.25, 0.25]], "starting_structure": "a calculated one from the Materials Project"}, "defect_in_r²SCAN+rVV10": {"supercell_vectors_Å": [[9.157, 0.0, -9.157], [0.0, 9.157, -9.157], [9.157, 9.157, 0.0]], "the_16_nearest_atoms_from_the_guest_by_charge_Å": {"+1": [["Ga", -1.54, -1.6, 1.55], ["Ga", 1.59, -1.57, -1.58], ["Ga", -1.53, 1.57, -1.65], ["Ga", 1.66, 1.56, 1.54], ["Sb", -3.03, -0.02, -0.06], ["Sb", 0.06, 3.04, -0.04], ["Sb", 0.07, -0.02, 3.04], ["Sb", 0.03, -3.11, -0.02], ["Sb", 0.03, -0.02, -3.14], ["Sb", 3.15, -0.02, -0.02], ["Ga", -4.53, 1.51, 1.49], ["Ga", -1.48, 1.51, 4.54], ["Ga", -1.49, 4.55, 1.5], ["Ga", -4.54, -1.58, -1.59], ["Ga", 1.59, 4.55, -1.58], ["Ga", 1.6, -1.58, 4.55]], "-1": [["Ga", -1.48, -1.48, -1.49], ["Sb", 1.48, 1.53, 1.46], ["Sb", -1.6, 1.52, -1.61], ["Sb", -1.66, -1.6, 1.48], ["Sb", 1.48, -1.6, -1.67], ["Ga", 2.96, -0.01, 2.95], ["Ga", -0.05, 3.0, 2.95], ["Ga", 2.96, 3.0, -0.07], ["Ga", -0.12, -3.12, 2.94], ["Ga", 2.95, -3.12, -0.13], ["Ga", -3.17, -0.07, 2.96], ["Ga", -3.16, 2.99, -0.11], ["Ga", 2.96, -0.07, -3.18], ["Ga", -0.1, 2.98, -3.17], ["Ga", -3.15, 0.0, -3.16], ["Ga", -3.18, -3.15, -0.05]]}}}, "notes": {"on all the methods": ["Charges from +3 to −1 were calculated, in a supercell of 54 atoms whose images lie 12.9 Å apart. There, at one mean-value k-point, away from Γ, VASP relaxed 62 defect structures with PBEsol, and then, with r²SCAN+rVV10, the best at each charge that the defect held. A relaxation stops, often at its first step in the second functional, once it is predicted to gain under 4 meV more in the first or 8 meV in the second (16 after its first step), and that gain is counted. One that runs out of steps may have up to 50 meV left. The size correction (after Kumagai and Oba) uses a static permittivity of 16.3. Across a direct gap of only 0.53 eV that permittivity may be too large, and so the correction too small. Of the structures in PBEsol, 48 began from random places, at charges of +1 and 0, and six of these came to no usable end. An earlier best structure at each such charge was also relaxed further in PBEsol, towards a tolerance of 0.2 meV. Where PBEsol left other forms near the best there, the lowest few were relaxed in r²SCAN+rVV10 too. That stage found no clearly lower state that is counted. After all that, one more structure was supplied, since other runs of ours suggested a lower state or a further stable charge. At −1 there was one that we had reached by relaxations, at this charge or others, from a structure that our searches by DFT had found for another guest in this crystal. That one was relaxed in r²SCAN+rVV10 in the first supercell and, if it was sound there, in the larger one, which decides. That lowered r²SCAN+rVV10's own state by 1.07 eV at −1. Each form that we had reached so was also tried in PBEsol at any nearby charge where it seemed promising, and only the best were supplied.", "The level (+1/−1) lies so near the conduction-band bottom that the charge −1 may not be stable.", "But for what was supplied, only its likeliest places and some random ones were calculated, so a lower one may have been missed.", "A guest that takes a host atom's site, and leaves that atom between the others, can count as this defect too, but the search often misses such forms. The values aren't compared with those of the two as separate defects, which may cost less.", "At a charge of −1 it has in effect taken one Ga's site in the first supercell, so the atom without a site is the host's.", "Only the nearest neighbours are listed, so longer bonds may be left out.", "Every value leaves out spin–orbit coupling, which in r²SCAN+rVV10 narrows the host's gap by 0.22 eV (42%).", "The host was relaxed with its symmetry kept. On a coarser k-mesh that both codes took, VASP's gap with the supercell's PAW files differs from our DFT code's in HSE06 by +0.007 eV (+0.8%), and in DD-RSH-CAM by +0.060 eV (+5.9%). The conduction-band bottom is set by our DFT code's gap, so depths below it from VASP's cells would change by as much against VASP's own.", "DD-RSH-CAM's share of exact exchange comes from the electronic permittivity in r²SCAN, and wasn't made self-consistent. Fitted to the screening in the random-phase approximation on r²SCAN's bands, its inverse range is 1.16 Å⁻¹.", "The search can still miss a lower structure. In 91 settled defects of a random sample, twelve further random starting structures at each charge that they held lowered the least energy at some Fermi level by over 0.1 eV in 11, in r²SCAN's first supercell. The median of those falls was 0.4 eV (17% of the gap), and the largest 1.9 eV. Counting unstable charges too, 27 of 424 states fell by over 0.1 eV. This record's search had one more round than was tested there, and how often that still misses a structure wasn't measured.", "To scale any error here, 0.1 eV is 11% of this crystal's gap in HSE06. The tests and other runs of ours that the methods' notes cite mostly used earlier builds of the programs."], "on r²SCAN+rVV10": ["Aligned by the mean electrostatic potential, HSE06's valence-band top lies 0.20 eV below r²SCAN+rVV10's, and its conduction-band bottom 0.18 eV above r²SCAN+rVV10's, whose gap is 0.50 eV with the supercell's settings. Unless it is said below, a deep level stays put while those edges move, so its depth changes by that edge's shift.", "With r²SCAN+rVV10, VASP also relaxed the states that are stable or nearly so in a larger supercell, of 128 atoms whose images lie 17.3 Å apart, and corrected them likewise. That changed their energies by 0.00 eV at +1 and −0.01 eV at −1. In that cell they and the perfect crystal were last relaxed with four k-points in place of one, which by itself changed their energies by up to 0.03 eV. The results include those changes, while the structures are the first cell's. Any other charge takes the change of the nearest one that was repeated. Counting from the valence-band top, the first cell alone gave (+1/−1) at 0.83 eV.", "The level (+1/−1) takes more than one electron at once, but there the charge 0 lies 0.05 eV higher by a hydrogen-like estimate, so near that a negative U isn't shown.", "At a charge of +1, it has 4 Ga at 2.71 to 2.75 Å and 6 Sb at 3.03 to 3.15 Å. At a charge of −1, it has 1 Ga at 2.56 Å and 4 Sb at 2.59 to 2.74 Å, and one Ga atom has moved 2.4 Å away from it.", "Where Ag has a partly filled d or f shell, its levels are less sure, since r²SCAN misplaces such a shell.", "The chemical potentials rest on energies at 0 K in r²SCAN+rVV10, by our DFT code, of the elements, the host and any competing phases, each relaxed within its symmetry and searched for lower magnetic states in small cells. Those phases were picked from lists of known and predicted crystals by earlier calculations and learned potentials' estimates, so one may have been missed. Unmeasured cells that seem to be only the host with a little of the guest weren't counted."], "on HSE06": ["Our DFT code then relaxed the perfect cell and four of the defect's structures in HSE06, on the same lattice but without dispersion forces. The perfect cell's atoms hardly moved. The valence-band top is the perfect cell's highest level, moved by HSE06's step from its k-point to the true top, and the gap of 0.9 eV is HSE06's by our DFT code.", "At each structure's end our DFT code searched for a lower electronic state, with the net spin free. The atoms were held in that search, so it can miss a state that is lower only once they have moved. For the states that count it found none more than 0.03 eV lower.", "Last, this hybrid relaxed the defect straight from each supplied structure. At −1 that gave the state that counts, whose gain on relaxing is from there.", "With r²SCAN+rVV10, VASP also relaxed the states that are stable or nearly so in a larger supercell, of 128 atoms whose images lie 17.3 Å apart, and corrected them likewise. That changed their energies by 0.00 eV at +1 and −0.01 eV at −1. In that cell they and the perfect crystal were last relaxed with four k-points in place of one, which by itself changed their energies by up to 0.03 eV. HSE06 wasn't run in that cell, and its energies at those charges are given the same changes. Any other charge takes the change of the nearest one that was repeated.", "As the Fermi level rises through the gap, the defect's charge goes from +1 to −1. (+1/−1) lies 0.87 eV above the valence-band top and 0.01 eV below the conduction-band bottom. It takes more than one electron at once, but there the charge 0 lies 0.01 eV higher by a hydrogen-like estimate, so near that a negative U isn't shown.", "Counting from the valence-band top, the study from r²SCAN+rVV10's energies, in the same gap, has (+1/−1) at 0.82 eV.", "At a charge of +1, it has 4 Ga at 2.72 to 2.76 Å and 6 Sb at 3.05 to 3.14 Å. At a charge of −1, it has 1 Ga at 2.56 Å and 4 Sb at 2.59 to 2.74 Å, and one Ga atom has moved 2.4 Å away from it.", "The defect's own relaxation in HSE06 gained 0.01 eV at +1, 0.01 eV at 0 and 0.00 eV at −1.", "Where Ag has a partly filled d or f shell, its levels are less sure, since its starting structures and spins come mostly from semilocal functionals, and a hybrid too can misplace such a shell."], "on DD-RSH-CAM": ["Our DFT code then relaxed the perfect cell and four of the defect's structures in DD-RSH-CAM, on the same lattice but without dispersion forces. The perfect cell's atoms hardly moved. The valence-band top is the perfect cell's highest level, moved by DD-RSH-CAM's step from its k-point to the true top, and the gap of 1.0 eV is DD-RSH-CAM's by our DFT code. DD-RSH-CAM's share of exact exchange falls from 100% at short range to 7% at long range, which is the inverse of the crystal's electronic permittivity, and is half way between at 0.4 Å.", "At each structure's end our DFT code searched for a lower electronic state, with the net spin free. The atoms were held in that search, so it can miss a state that is lower only once they have moved. For the states that count it found none more than 0.03 eV lower.", "Last, this hybrid relaxed the defect straight from each supplied structure. At −1 that gave the state that counts, whose gain on relaxing is from there.", "With r²SCAN+rVV10, VASP also relaxed the states that are stable or nearly so in a larger supercell, of 128 atoms whose images lie 17.3 Å apart, and corrected them likewise. That changed their energies by 0.00 eV at +1 and −0.01 eV at −1. In that cell they and the perfect crystal were last relaxed with four k-points in place of one, which by itself changed their energies by up to 0.03 eV. DD-RSH-CAM wasn't run in that cell, and its energies at those charges are given the same changes. Any other charge takes the change of the nearest one that was repeated.", "As the Fermi level rises through the gap, the defect's charge goes from +1 to −1. (+1/−1) lies 0.92 eV above the valence-band top and 0.09 eV below the conduction-band bottom. It takes more than one electron at once, but there the charge 0 lies 0.09 eV higher by a hydrogen-like estimate, so near that a negative U isn't shown.", "Counting from the valence-band top, the study from r²SCAN+rVV10's energies, in HSE06's gap of 0.9 eV, has (+1/−1) at 0.82 eV. That puts (+1/−1) 0.06 eV below HSE06's conduction-band bottom.", "At a charge of +1, it has 4 Ga at 2.72 to 2.76 Å and 6 Sb at 3.05 to 3.14 Å. At a charge of −1, it has 1 Ga at 2.58 Å and 4 Sb at 2.58 to 2.75 Å, and one Ga atom has moved 2.4 Å away from it.", "The defect's own relaxation in DD-RSH-CAM gained 0.01 eV at +1, 0.01 eV at 0 and 0.01 eV at −1.", "Where Ag has a partly filled d or f shell, its levels are less sure, since its starting structures and spins come mostly from semilocal functionals, and a hybrid too can misplace such a shell."]}, "run_times": ["HSE06 single point, with a search for lower states, in our DFT code (54 atoms): 240 s on 8 vCPUs (AMD EPYC).", "HSE06 relaxation, with a search for lower states, in our DFT code, 4 runs (54 to 55 atoms): 293 to 923 s each on 8 vCPUs (AMD EPYC, Intel Xeon).", "HSE06 band edges of the host in our DFT code (2 atoms): 5 s on 16 vCPUs (Intel Xeon).", "DD-RSH-CAM single point, with a search for lower states, in our DFT code (54 atoms): 286 s on 8 vCPUs (AMD EPYC).", "DD-RSH-CAM relaxation, with a search for lower states, in our DFT code, 4 runs (54 to 55 atoms): 161 to 482 s each on 8 vCPUs (AMD EPYC, Intel Xeon).", "DD-RSH-CAM band edges of the host in our DFT code (2 atoms): 6 s on 16 vCPUs (Intel Xeon).", "HSE06 relaxation, with a search for lower states, in our DFT code (55 atoms): 13 s on one H100.", "DD-RSH-CAM relaxation, with a search for lower states, in our DFT code (55 atoms): 21 s on one H100.", "HSE06 single point of a reference in our DFT code (1 atoms): 9 s on 8 vCPUs (AMD EPYC).", "r²SCAN+rVV10 single point, with a search for lower states, in our DFT code, 3 runs (54 to 55 atoms): 50 to 163 s each on 8 vCPUs (AMD EPYC, AMD EPYC 9755, Intel Xeon).", "r²SCAN+rVV10 single point of a reference in our DFT code (1 atoms): 4 s on 8 vCPUs (AMD EPYC)."]}